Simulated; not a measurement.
{"formula": "Ga2Si2O7", "space_group": "P2_1/c", "property": "infrared spectrum", "method": {"name": "r²SCAN, from the harmonic vibrations at Γ and the Born charges", "program": "dft", "known_error": "In our tests of r²SCAN on 200 measured infrared and Raman lines of 41 crystals, half of the frequencies were within 1.6% and nine in ten within 7%, soft ones worst, but no intensity was compared with a measurement."}, "notes": ["By symmetry, the optical modes are 15Ag + 15Bg, seen in Raman spectra alone; and 17Au + 16Bu, seen in infrared spectra alone.", "The lines are at their harmonic, transverse frequencies. Stability away from Γ wasn't calculated. Intensities are areas, averaged over directions and for a mole of the formula as it's written. A relative one has the largest as 100, and is null where symmetry forbids the line. Brackets give the direction of the field that is absorbed. Only the main shares of the kinetic energy are given. A line with no motion named may still stretch bonds.", "The remaining notes are on the crystal's structure and ground state.", "The gap in r²SCAN is typically 20 to 30% too narrow, by our tests."], "caution": "The crystal's structure or ground state is in some doubt; see the notes after the results.", "values": {"infrared_active_lines": 33, "strongest_line_cm-1": 836, "its_intensity_km_per_mol": 1799, "total_intensity_km_per_mol": 8270, "highest_polar_longitudinal_frequency_cm-1": 1237, "lines": [{"frequency_cm-1": 101, "symmetry": "Ag", "relative_intensity": null, "raman_active": true, "kinetic_energy": "Ga 75%, O 18%"}, {"frequency_cm-1": 114, "symmetry": "Ag", "relative_intensity": null, "raman_active": true, "kinetic_energy": "Ga 70%, O 24%"}, {"frequency_cm-1": 120, "symmetry": "Au (∥ b)", "relative_intensity": 0, "raman_active": false, "kinetic_energy": "O 46%, Ga 32%, Si 22%"}, {"frequency_cm-1": 139, "symmetry": "Bu (⊥ b)", "relative_intensity": 4, "raman_active": false, "kinetic_energy": "O 69%, Ga 22%", "motion": "bends Si₂O₇ groups"}, {"frequency_cm-1": 150, "symmetry": "Bg", "relative_intensity": null, "raman_active": true, "kinetic_energy": "Ga 93%"}, {"frequency_cm-1": 159, "symmetry": "Au (∥ b)", "relative_intensity": 0, "raman_active": false, "kinetic_energy": "Ga 50%, O 46%"}, {"frequency_cm-1": 167, "symmetry": "Bu (⊥ b)", "relative_intensity": 0, "raman_active": false, "kinetic_energy": "O 84%", "motion": "bends Si₂O₇ groups"}, {"frequency_cm-1": 177, "symmetry": "Au (∥ b)", "relative_intensity": 1, "raman_active": false, "kinetic_energy": "O 84%", "motion": "bends Si₂O₇ groups"}, {"frequency_cm-1": 196, "symmetry": "Bg", "relative_intensity": null, "raman_active": true, "kinetic_energy": "O 87%", "motion": "turns Si₂O₇ groups"}, {"frequency_cm-1": 197, "symmetry": "Ag", "relative_intensity": null, "raman_active": true, "kinetic_energy": "Ga 64%, O 31%"}, {"frequency_cm-1": 200, "symmetry": "Ag", "relative_intensity": null, "raman_active": true, "kinetic_energy": "O 71%, Si 18%", "motion": "turns Si₂O₇ groups"}, {"frequency_cm-1": 207, "symmetry": "Bu (⊥ b)", "relative_intensity": 18, "raman_active": false, "kinetic_energy": "O 47%, Ga 47%"}, {"frequency_cm-1": 208, "symmetry": "Au (∥ b)", "relative_intensity": 1, "raman_active": false, "kinetic_energy": "O 78%"}, {"frequency_cm-1": 215, "symmetry": "Bg", "relative_intensity": null, "raman_active": true, "kinetic_energy": "Ga 75%, O 25%"}, {"frequency_cm-1": 233, "symmetry": "Bu (⊥ b)", "relative_intensity": 8, "raman_active": false, "kinetic_energy": "Ga 48%, O 45%"}, {"frequency_cm-1": 249, "symmetry": "Bg", "relative_intensity": null, "raman_active": true, "kinetic_energy": "Ga 77%"}, {"frequency_cm-1": 249, "symmetry": "Au (∥ b)", "relative_intensity": 0, "raman_active": false, "kinetic_energy": "Ga 47%, O 38%, Si 15%"}, {"frequency_cm-1": 251, "symmetry": "Bu (⊥ b)", "relative_intensity": 1, "raman_active": false, "kinetic_energy": "O 61%, Si 25%"}, {"frequency_cm-1": 273, "symmetry": "Au (∥ b)", "relative_intensity": 0, "raman_active": false, "kinetic_energy": "Ga 48%, O 40%"}, {"frequency_cm-1": 310, "symmetry": "Ag", "relative_intensity": null, "raman_active": true, "kinetic_energy": "O 70%, Ga 26%", "motion": "turns Si₂O₇ groups"}, {"frequency_cm-1": 310, "symmetry": "Bu (⊥ b)", "relative_intensity": 26, "raman_active": false, "kinetic_energy": "O 73%, Ga 25%"}, {"frequency_cm-1": 328, "symmetry": "Au (∥ b)", "relative_intensity": 8, "raman_active": false, "kinetic_energy": "O 83%", "motion": "bends Si₂O₇ groups"}, {"frequency_cm-1": 340, "symmetry": "Ag", "relative_intensity": null, "raman_active": true, "kinetic_energy": "O 83%", "motion": "bends Si₂O₇ groups"}, {"frequency_cm-1": 348, "symmetry": "Bg", "relative_intensity": null, "raman_active": true, "kinetic_energy": "O 90%", "motion": "turns Si₂O₇ groups"}, {"frequency_cm-1": 350, "symmetry": "Bu (⊥ b)", "relative_intensity": 6, "raman_active": false, "kinetic_energy": "O 80%", "motion": "bends Si₂O₇ groups"}, {"frequency_cm-1": 351, "symmetry": "Bg", "relative_intensity": null, "raman_active": true, "kinetic_energy": "O 65%, Si 26%", "motion": "bends Si₂O₇ groups"}, {"frequency_cm-1": 369, "symmetry": "Ag", "relative_intensity": null, "raman_active": true, "kinetic_energy": "O 70%, Si 18%", "motion": "bends Si₂O₇ groups"}, {"frequency_cm-1": 393, "symmetry": "Bg", "relative_intensity": null, "raman_active": true, "kinetic_energy": "O 75%, Si 24%", "motion": "bends Si₂O₇ groups"}, {"frequency_cm-1": 393, "symmetry": "Au (∥ b)", "relative_intensity": 5, "raman_active": false, "kinetic_energy": "O 88%", "motion": "bends Si₂O₇ groups"}, {"frequency_cm-1": 426, "symmetry": "Ag", "relative_intensity": null, "raman_active": true, "kinetic_energy": "O 90%", "motion": "bends Si₂O₇ groups"}, {"frequency_cm-1": 435, "symmetry": "Bu (⊥ b)", "relative_intensity": 11, "raman_active": false, "kinetic_energy": "O 76%, Si 19%", "motion": "bends Si₂O₇ groups"}, {"frequency_cm-1": 447, "symmetry": "Au (∥ b)", "relative_intensity": 5, "raman_active": false, "kinetic_energy": "O 50%, Si 41%", "motion": "bends Si₂O₇ groups"}, {"frequency_cm-1": 457, "symmetry": "Bu (⊥ b)", "relative_intensity": 3, "raman_active": false, "kinetic_energy": "O 91%", "motion": "bends Si₂O₇ groups"}, {"frequency_cm-1": 464, "symmetry": "Au (∥ b)", "relative_intensity": 1, "raman_active": false, "kinetic_energy": "O 61%, Si 36%", "motion": "bends Si₂O₇ groups"}, {"frequency_cm-1": 468, "symmetry": "Bg", "relative_intensity": null, "raman_active": true, "kinetic_energy": "O 63%, Si 31%", "motion": "bends Si₂O₇ groups"}, {"frequency_cm-1": 478, "symmetry": "Ag", "relative_intensity": null, "raman_active": true, "kinetic_energy": "O 89%", "motion": "bends Si₂O₇ groups"}, {"frequency_cm-1": 509, "symmetry": "Bg", "relative_intensity": null, "raman_active": true, "kinetic_energy": "O 72%, Si 23%"}, {"frequency_cm-1": 515, "symmetry": "Bu (⊥ b)", "relative_intensity": 12, "raman_active": false, "kinetic_energy": "O 61%, Si 27%", "motion": "bends Si₂O₇ groups"}, {"frequency_cm-1": 526, "symmetry": "Ag", "relative_intensity": null, "raman_active": true, "kinetic_energy": "O 64%, Si 24%", "motion": "bends Si₂O₇ groups"}, {"frequency_cm-1": 531, "symmetry": "Au (∥ b)", "relative_intensity": 14, "raman_active": false, "kinetic_energy": "O 72%, Si 16%", "motion": "bends Si₂O₇ groups"}, {"frequency_cm-1": 548, "symmetry": "Bu (⊥ b)", "relative_intensity": 14, "raman_active": false, "kinetic_energy": "O 77%, Si 20%", "motion": "bends Si₂O₇ groups"}, {"frequency_cm-1": 565, "symmetry": "Bg", "relative_intensity": null, "raman_active": true, "kinetic_energy": "O 63%, Si 25%", "motion": "bends Si₂O₇ groups"}, {"frequency_cm-1": 591, "symmetry": "Au (∥ b)", "relative_intensity": 17, "raman_active": false, "kinetic_energy": "O 92%", "motion": "bends Si₂O₇ groups"}, {"frequency_cm-1": 595, "symmetry": "Ag", "relative_intensity": null, "raman_active": true, "kinetic_energy": "O 52%, Si 31%, Ga 17%", "motion": "bends Si₂O₇ groups"}, {"frequency_cm-1": 597, "symmetry": "Bu (⊥ b)", "relative_intensity": 28, "raman_active": false, "kinetic_energy": "O 63%, Si 25%", "motion": "bends Si₂O₇ groups"}, {"frequency_cm-1": 619, "symmetry": "Bg", "relative_intensity": null, "raman_active": true, "kinetic_energy": "O 92%", "motion": "bends Si₂O₇ groups"}, {"frequency_cm-1": 630, "symmetry": "Au (∥ b)", "relative_intensity": 2, "raman_active": false, "kinetic_energy": "O 74%, Si 19%", "motion": "bends Si₂O₇ groups"}, {"frequency_cm-1": 698, "symmetry": "Ag", "relative_intensity": null, "raman_active": true, "kinetic_energy": "Si 63%, O 35%", "motion": "stretches Si–O symmetrically"}, {"frequency_cm-1": 709, "symmetry": "Bg", "relative_intensity": null, "raman_active": true, "kinetic_energy": "Si 50%, O 45%", "motion": "stretches Si–O symmetrically"}, {"frequency_cm-1": 835, "symmetry": "Au (∥ b)", "relative_intensity": 36, "raman_active": false, "kinetic_energy": "O 83%, Si 17%", "motion": "stretches Si–O"}, {"frequency_cm-1": 836, "symmetry": "Bu (⊥ b)", "relative_intensity": 100, "raman_active": false, "kinetic_energy": "O 61%, Si 39%", "motion": "stretches Si–O antisymmetrically"}, {"frequency_cm-1": 840, "symmetry": "Ag", "relative_intensity": null, "raman_active": true, "kinetic_energy": "O 59%, Si 41%", "motion": "stretches Si–O antisymmetrically"}, {"frequency_cm-1": 918, "symmetry": "Bu (⊥ b)", "relative_intensity": 6, "raman_active": false, "kinetic_energy": "O 92%", "motion": "stretches Si–O symmetrically"}, {"frequency_cm-1": 919, "symmetry": "Bg", "relative_intensity": null, "raman_active": true, "kinetic_energy": "O 70%, Si 29%", "motion": "stretches Si–O"}, {"frequency_cm-1": 928, "symmetry": "Au (∥ b)", "relative_intensity": 0, "raman_active": false, "kinetic_energy": "O 73%, Si 27%", "motion": "stretches Si–O antisymmetrically"}, {"frequency_cm-1": 945, "symmetry": "Bg", "relative_intensity": null, "raman_active": true, "kinetic_energy": "O 68%, Si 31%", "motion": "stretches Si–O"}, {"frequency_cm-1": 959, "symmetry": "Ag", "relative_intensity": null, "raman_active": true, "kinetic_energy": "O 76%, Si 24%", "motion": "stretches Si–O"}, {"frequency_cm-1": 1005, "symmetry": "Au (∥ b)", "relative_intensity": 51, "raman_active": false, "kinetic_energy": "O 71%, Si 29%", "motion": "stretches Si–O antisymmetrically"}, {"frequency_cm-1": 1022, "symmetry": "Ag", "relative_intensity": null, "raman_active": true, "kinetic_energy": "O 68%, Si 31%", "motion": "stretches Si–O"}, {"frequency_cm-1": 1028, "symmetry": "Bg", "relative_intensity": null, "raman_active": true, "kinetic_energy": "O 68%, Si 32%", "motion": "stretches Si–O antisymmetrically"}, {"frequency_cm-1": 1078, "symmetry": "Bu (⊥ b)", "relative_intensity": 44, "raman_active": false, "kinetic_energy": "O 66%, Si 34%", "motion": "stretches Si–O antisymmetrically"}, {"frequency_cm-1": 1166, "symmetry": "Au (∥ b)", "relative_intensity": 16, "raman_active": false, "kinetic_energy": "O 84%, Si 16%", "motion": "stretches Si–O antisymmetrically"}, {"frequency_cm-1": 1197, "symmetry": "Bu (⊥ b)", "relative_intensity": 20, "raman_active": false, "kinetic_energy": "O 81%, Si 19%", "motion": "stretches Si–O antisymmetrically"}]}, "structure": {"cell": {"a": 4.739, "b": 9.414, "c": 5.525, "beta": 102.29}, "sites": [["Ga", "4e", 0.3487, 0.1823, 0.6462], ["Si", "4e", 0.1519, 0.6014, 0.332], ["O", "2a", 0, 0, 0], ["O", "4e", 0.103, 0.2091, 0.3102], ["O", "4e", 0.2991, 0.5085, 0.1505], ["O", "4e", 0.4043, 0.7018, 0.5019]], "relaxed_in": "r²SCAN", "starting_structure": "a calculated one from the Alexandria database"}, "ground_state": {"method": "r²SCAN", "program": "dft", "energy_above_hull_meV_per_atom": 32, "magnetic_order": "none"}, "notes_on_the_results": {"notes": ["The Born charges, as means over directions and each element's atoms, are 3.10 for Ga, 3.44 for Si and −1.87 for O.", "The remaining notes are on the crystal's structure and ground state.", "Learned potentials relaxed some other structures of this formula and put them higher, and DFT didn't calculate them, so one may still be lower."]}, "run_times": {"this_property": ["r²SCAN DFPT Γ-point phonons, permittivity and Born charges with their ground state (22 atoms, 40 k-points, 48-point k-mesh for the field's response in a reduced basis): 9.5 min on 16 vCPUs (AMD EPYC)."]}}